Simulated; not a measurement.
{"formula": "Fr2BiInI6", "space_group": "Fm-3m", "property": "orbital make-up of the electronic states", "method": {"name": "r²SCAN+rVV10, with Löwdin's projections of the states", "program": "our DFT code", "known_error": "In our tests on 61 crystals, our DFT code and VASP agreed within 0.05 eV on a centre and 1 point on a share nine times in ten, but another choice of orbitals often changes a share by 10 to 60% of itself, and typically moves a centre by 0.1 eV, or by 0.3 for an early metal's d and 0.7 for a metal's p."}, "notes": ["Our DFT code projects the states on free atoms' orbitals, made orthogonal by Löwdin's method, and our own script averages over energy, so counts and shares are approximate.", "A shell's centre is the mean energy of the middle 80% of its filled states, over all its element's atoms, and its marks are the means around their 10% and 90% points. Its count includes its share of the bonds, so a formally empty shell has one too.", "Energies are from the valence-band top, and states are counted down to −17 eV. A shell may have gaps between its marks, so its centre is a mean and needn't be a level. Weight in a distant band can pull a mark far out, and the centre too.", "The shares of the highest filled and the lowest empty state are means over any states that are degenerate with them. Those within 0.3 eV can differ, since a flatter band nearby can outweigh that state.", "The rest of the states lies in shells that aren't named, such as most elements' outer s, or in no orbital, as between the atoms. Most metals' empty p shells aren't projected on, so their neighbours' counts and shares take in part of that weight.", "These states are calculated without spin–orbit coupling, which would split Bi 6p, I 5p and In 5p, and could mix or swap the make-up of the band edges.", "The remaining notes are on the crystal's structure and ground state.", "Nearly all the compounds of Fr from which the hull is built are copies of like elements' compounds, so a missing competing phase is likelier than usual.", "The ground state's two gaps alone don't show whether spin–orbit coupling has inverted the bands.", "Without spin–orbit coupling, the gap in r²SCAN+rVV10 of a compound of Pb, Bi or Po can be far wider than the real one, as it is in PbTe and Bi₂Te₃."], "caution": "Some of these results are doubtful; see the notes after them.", "structure": {"cell": {"a": 12.426}, "sites": [["Fr", "8c", 0.25, 0.25, 0.25], ["Bi", "4a", 0, 0, 0], ["In", "4b", 0.5, 0.5, 0.5], ["I", "24e", 0.2468, 0, 0]], "relaxed_in": "r²SCAN+rVV10", "starting_structure": "a guess, made by putting other elements into another crystal's structure, with its cell estimated from like compounds, by learned potentials and a fit to DFT's volumes"}, "values": {"filled_shells": {"Bi 6s": {"electrons_per_atom": 2.0, "centre_eV": -11.88, "lower_mark_eV": -14.4, "upper_mark_eV": -6.1}, "Bi 6p": {"electrons_per_atom": 2.4, "centre_eV": null, "lower_mark_eV": null, "upper_mark_eV": -1.8}, "In 5s": {"electrons_per_atom": 1.7, "centre_eV": -4.25, "lower_mark_eV": -7.7, "upper_mark_eV": -1.0}, "In 5p": {"electrons_per_atom": 1.3, "centre_eV": null, "lower_mark_eV": null, "upper_mark_eV": -2.9}, "I 5p": {"electrons_per_atom": 5.4, "centre_eV": -3.21, "lower_mark_eV": -5.0, "upper_mark_eV": -2.4}}, "shares_within_0.3_eV_of_the_valence_band_top_percent": {"I 5p": 45, "In 5s": 35, "Bi 6p": 7, "Bi 6s": 6, "In 5p": 3, "the rest": 4}, "shares_within_0.3_eV_of_the_conduction_band_bottom_percent": {"Bi 6p": 48, "In 5p": 26, "I 5p": 13, "the rest": 13}, "shares_of_the_highest_filled_state_percent": {"I 5p": 51, "In 5s": 40, "Bi 6s": 6, "the rest": 2}, "shares_of_the_lowest_empty_state_percent": {"Bi 6p": 49, "In 5p": 30, "I 5p": 8, "the rest": 14}}, "ground_state": {"method": "r²SCAN+rVV10", "program": "our DFT code", "energy_above_hull_meV_per_atom": 31, "magnetic_order": "none"}, "notes_on_the_results": {"notes": ["Part of Bi 6p lies far down, among the s bands, which pull its lower mark down to −11.7 eV, and can pull its centre too, which comes out at −5.15 eV, so neither is given as a value.", "Part of In 5p lies far down, among the s bands, which pull its lower mark down to −13.6 eV, and can pull its centre too, which comes out at −6.34 eV, so neither is given as a value.", "At the valence-band top the band is so light that few k-points lie near it, so the shares within 0.3 eV of it may be off by 10 points."]}, "run_times": {"this_property": ["Our DFT code, r²SCAN+rVV10 single point with density of states (10 atoms, 4×4×4 k-mesh, 8×8×8 k-mesh for the density of states): 31 s on 16 vCPUs (Intel Xeon)."]}}